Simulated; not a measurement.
{"formula": "MgAu4Zn2", "space_group": "I4/mmm", "property": "Bader charges", "method": {"name": "r²SCAN, with Bader's analysis of the density", "program": "our DFT code", "known_error": "In our tests on over 100 crystals, our DFT code's and VASP's mean charges of an element differed by 0.01 e in the median, and by about 0.3 e at most, in perchlorates, where our DFT code's match a calculation with all the electrons."}, "notes": ["A Bader charge is not an oxidation state: in a salt it's usually smaller, and in an alloy it also counts how the atoms share the space.", "Our own script averages the atoms' charges, and gives any maximum of the density on a bond between two like atoms of a non-metal or metalloid to those atoms.", "Electrons between the atoms, as in an electride, count as an atom's unless the density has a maximum there.", "The values leave out spin–orbit coupling."], "values": {"mean_charges_e": {"Mg": 1.62, "Au": -0.7, "Zn": 0.59}, "mean_basin_volumes_Å3": {"Mg": 5.6, "Au": 23.7, "Zn": 11.5}}, "structure": {"cell": {"a": 6.629, "c": 5.616}, "sites": [["Mg", "2a", 0, 0, 0], ["Au", "8f", 0.25, 0.25, 0.25], ["Zn", "4c", 0, 0.5, 0]], "relaxed_in": "r²SCAN", "starting_structure": "a calculated one from the Alexandria database"}, "ground_state": {"method": "r²SCAN", "program": "our DFT code", "energy_above_hull_meV_per_atom": 68, "magnetic_order": "none"}, "run_times": {"this_property": ["Our DFT code, r²SCAN single point with Bader charges (7 atoms, 9×9×9 k-mesh): 24 s on 4 vCPUs (AMD EPYC)."]}}